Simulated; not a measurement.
{"material": "amorphous Si₀.₈Sm₀.₂O₁.₉ on 4H-SiC", "family": "amorphous insulators on GaN and silicon carbide", "design": {"channel": "4H-SiC", "host": "Si", "guest": "Sm", "share": 0.2, "nitrogen": 0}, "what": "one periodic stack of amorphous Si₀.₈Sm₀.₂O₁.₉ and 4H-SiC(0001), with two interfaces", "formula": "Sm8C120H24O88Si152", "method": "Quenched from the melt with the learned potential PET-MAD, and partly relaxed in r²SCAN (our DFT code) with the channel's inner planes held. The barriers use this stack's line-up, HSE06 edges for the channel, and dielectric-dependent PBE0 edges for the vibrating glass. The channel is two mirrored halves, whose backs are capped with hydrogen and face each other across a gap.", "check_against_measurements": {"summary": "Barriers for holes were compared with 18 photoemission values from three groups, mostly of simple oxides on GaN. A change of insulator within one group's values was 0.63 eV off, against 1.03 eV for predicting no change, but among the metal oxides alone it was hardly better than predicting no change. Barriers for electrons failed the same check (1.6 eV off, no better than no change), and oxynitrides, the interface's own dipole and the other properties are unchecked.", "properties": {"barrier for holes": {"bar": "missed, with an error in a change of 0.63 eV, where 0.5 was allowed and predicting no change gives 1.03", "least_change_taken_as_resolved": "0.65 eV"}}, "failed": {"barrier for electrons": "an error in a change of 1.63 eV, against a bar of 0.50 and 1.60 for predicting no change"}}, "known_limit": "Against 12 measured cases on GaN and SiC, ten of this method's conduction edges were within about 0.8 eV, as often high as low. MgO's was about 3 eV too low, and that of an oxide of Al and Ti 1.5 eV too high. So a change in the barrier for electrons between insulators was no better than predicting none. Where our DFT code holds a lanthanide's 4f shell in the core, it uses pslibrary's PAW files with an added f projector. That projector was set by agreement with VASP, so a repeat in VASP isn't wholly independent.", "caveats": ["The learned potential treated Sm as Y. DFT has Sm with its 4f shell in the core, so the edges leave out any 4f levels.", "By our own rule, a cell is partly crystallised if its cations' strongest Bragg peak is over half a perfect crystal's. Glassy ones have 0.15 to 0.4 of it, and some lie between.", "The hybrid's gaps of these glasses can miss those of real films by about 2 eV either way. Silica's is 9.9 eV against a measured 8.9 (Afanas'ev and Stesmans, 2000), and MgO's barriers on GaN are 2.3 eV for holes and 0.1 for electrons, against a measured 1.2 and 2.8 (Supardan and colleagues, 2019)."], "against_photoemission": "This very pair wasn't compared. In the check's SiO₂ on 4H-SiC, the insulator's conduction edge over the channel's valence edge is 0.13 eV above one group's measured value, and the barrier for holes is 0.88 eV above one group's measured value. This design may miss by another amount.", "quench_ps": 13.8, "partly_crystallised": false, "strongest_bragg_peak_of_the_cations": 0.169, "barriers_ev": {"electrons": 2.607, "holes": 2.45}, "r2scan_gap_at_one_k_point_ev": 3.064, "largest_force_left_ev_angstrom": 0.062, "structure_from_learned_potential": {"lattice_angstrom": [[9.228, 5.328, 0.0], [-9.228, 5.328, 0.0], [0.0, 0.0, 48.36]], "sites_fractional": [["Si", 0.9959, 0.511, 0.5677], ["Si", 0.1685, 0.8409, 0.5642], ["Si", 0.0003, 0.0027, 0.5659], ["Si", 0.1674, 0.3354, 0.5652], ["Si", 0.3283, 0.6586, 0.5663], ["Si", 0.3324, 0.1705, 0.5638], ["Si", 0.5063, 0.5049, 0.5668], ["Si", 0.6612, 0.8386, 0.5682], ["Si", 0.4952, 0.9974, 0.5663], ["Si", 0.6596, 0.3317, 0.5687], ["Si", 0.8353, 0.6734, 0.5668], ["Si", 0.8367, 0.1766, 0.5705], ["C", 0.1663, 0.6706, 0.554], ["C", 0.3357, 0.0051, 0.5522], ["C", 0.164, 0.1677, 0.5523], ["C", 0.3362, 0.4992, 0.5527], ["C", 0.4952, 0.831, 0.5538], ["C", 0.4991, 0.3358, 0.5532], ["C", 0.6696, 0.6761, 0.5547], ["C", 0.8323, 0.0057, 0.5564], ["C", 0.6666, 0.1669, 0.5557], ["C", 0.8269, 0.5013, 0.5544], ["C", 0.9994, 0.8366, 0.5525], ["C", 0.9992, 0.3411, 0.5554], ["Si", 0.1664, 0.6668, 0.5146], ["Si", 0.3343, 0.0009, 0.5137], ["Si", 0.1662, 0.1668, 0.5138], ["Si", 0.3342, 0.4998, 0.5143], ["Si", 0.4992, 0.8324, 0.5147], ["Si", 0.5001, 0.334, 0.5144], ["Si", 0.6672, 0.6688, 0.515], ["Si", 0.8327, 0.0012, 0.5155], ["Si", 0.6674, 0.167, 0.5156], ["Si", 0.8318, 0.4999, 0.5151], ["Si", 0.9994, 0.8335, 0.514], ["Si", 0.9989, 0.3347, 0.5153], ["C", 0.1667, 0.5, 0.5017], ["C", 0.3333, 0.8333, 0.5017], ["C", 0.1667, 1.0, 0.5017], ["C", 0.3333, 0.3333, 0.5017], ["C", 0.5, 0.6667, 0.5017], ["C", 0.5, 0.1667, 0.5017], ["C", 0.6667, 0.5, 0.5017], ["C", 0.8333, 0.8333, 0.5017], ["C", 0.6667, 1.0, 0.5017], ["C", 0.8333, 0.3333, 0.5017], ["C", 0.0, 0.6667, 0.5017], ["C", 0.0, 0.1667, 0.5017], ["Si", 0.1667, 0.5, 0.4625], ["Si", 0.3333, 0.8333, 0.4625], ["Si", 0.1667, 1.0, 0.4625], ["Si", 0.3333, 0.3333, 0.4625], ["Si", 0.5, 0.6667, 0.4625], ["Si", 0.5, 0.1667, 0.4625], ["Si", 0.6667, 0.5, 0.4625], ["Si", 0.8333, 0.8333, 0.4625], ["Si", 0.6667, 1.0, 0.4625], ["Si", 0.8333, 0.3333, 0.4625], ["Si", 0.0, 0.6667, 0.4625], ["Si", 0.0, 0.1667, 0.4625], ["C", 0.1667, 0.6667, 0.4495], ["C", 0.3333, 0.0, 0.4495], ["C", 0.1667, 0.1667, 0.4495], ["C", 0.3333, 0.5, 0.4495], ["C", 0.5, 0.8333, 0.4495], ["C", 0.5, 0.3333, 0.4495], ["C", 0.6667, 0.6667, 0.4495], ["C", 0.8333, 0.0, 0.4495], ["C", 0.6667, 0.1667, 0.4495], ["C", 0.8333, 0.5, 0.4495], ["C", 0.0, 0.8333, 0.4495], ["C", 0.0, 0.3333, 0.4495], ["Si", 0.1667, 0.6667, 0.4105], ["Si", 0.3333, 0.0, 0.4105], ["Si", 0.1667, 0.1667, 0.4105], ["Si", 0.3333, 0.5, 0.4105], ["Si", 0.5, 0.8333, 0.4105], ["Si", 0.5, 0.3333, 0.4105], ["Si", 0.6667, 0.6667, 0.4105], ["Si", 0.8333, 0.0, 0.4105], ["Si", 0.6667, 0.1667, 0.4105], ["Si", 0.8333, 0.5, 0.4105], ["Si", 0.0, 0.8333, 0.4105], ["Si", 0.0, 0.3333, 0.4105], ["C", 1.0, 0.5, 0.3976], ["C", 0.1667, 0.8333, 0.3976], ["C", 0.0, 0.0, 0.3976], ["C", 0.1667, 0.3333, 0.3976], ["C", 0.3333, 0.6667, 0.3976], ["C", 0.3333, 0.1667, 0.3976], ["C", 0.5, 0.5, 0.3976], ["C", 0.6667, 0.8333, 0.3976], ["C", 0.5, 1.0, 0.3976], ["C", 0.6667, 0.3333, 0.3976], ["C", 0.8333, 0.6667, 0.3976], ["C", 0.8333, 0.1667, 0.3976], ["Si", 1.0, 0.5, 0.3584], ["Si", 0.1667, 0.8333, 0.3584], ["Si", 0.0, 0.0, 0.3584], ["Si", 0.1667, 0.3333, 0.3584], ["Si", 0.3333, 0.6667, 0.3584], ["Si", 0.3333, 0.1667, 0.3584], ["Si", 0.5, 0.5, 0.3584], ["Si", 0.6667, 0.8333, 0.3584], ["Si", 0.5, 1.0, 0.3584], ["Si", 0.6667, 0.3333, 0.3584], ["Si", 0.8333, 0.6667, 0.3584], ["Si", 0.8333, 0.1667, 0.3584], ["C", 0.1667, 0.6667, 0.3454], ["C", 0.3333, 0.0, 0.3454], ["C", 0.1667, 0.1667, 0.3454], ["C", 0.3333, 0.5, 0.3454], ["C", 0.5, 0.8333, 0.3454], ["C", 0.5, 0.3333, 0.3454], ["C", 0.6667, 0.6667, 0.3454], ["C", 0.8333, 0.0, 0.3454], ["C", 0.6667, 0.1667, 0.3454], ["C", 0.8333, 0.5, 0.3454], ["C", 0.0, 0.8333, 0.3454], ["C", 0.0, 0.3333, 0.3454], ["H", 0.1667, 0.6667, 0.3232], ["H", 0.3333, 0.0, 0.3232], ["H", 0.1667, 0.1667, 0.3232], ["H", 0.3333, 0.5, 0.3232], ["H", 0.5, 0.8333, 0.3232], ["H", 0.5, 0.3333, 0.3232], ["H", 0.6667, 0.6667, 0.3232], ["H", 0.8333, 0.0, 0.3232], ["H", 0.6667, 0.1667, 0.3232], ["H", 0.8333, 0.5, 0.3232], ["H", 0.0, 0.8333, 0.3232], ["H", 0.0, 0.3333, 0.3232], ["Si", 0.9962, 0.4972, 0.0013], ["Si", 0.1692, 0.8311, 0.0006], ["Si", 0.0057, 0.0006, 0.9985], ["Si", 0.1739, 0.3354, 0.999], ["Si", 0.3258, 0.661, 0.0029], ["Si", 0.3499, 0.1731, 0.9976], ["Si", 0.5044, 0.5132, 0.9994], ["Si", 0.6722, 0.8355, 0.0006], ["Si", 0.4949, 0.9903, 0.9997], ["Si", 0.6703, 0.3415, 0.0016], ["Si", 0.8381, 0.6695, 0.9997], ["Si", 0.8376, 0.172, 0.9992], ["C", 0.1621, 0.6637, 0.0148], ["C", 0.3362, 0.0021, 0.0125], ["C", 0.175, 0.1678, 0.0105], ["C", 0.3344, 0.4994, 0.0137], ["C", 0.5006, 0.8295, 0.0134], ["C", 0.5038, 0.3426, 0.0122], ["C", 0.672, 0.6707, 0.0134], ["C", 0.8388, 0.0049, 0.0115], ["C", 0.6652, 0.1655, 0.0115], ["C", 0.8349, 0.5027, 0.0146], ["C", 0.004, 0.8363, 0.0127], ["C", 0.0048, 0.3335, 0.0127], ["Si", 0.1652, 0.6659, 0.0529], ["Si", 0.3338, 0.0009, 0.0518], ["Si", 0.1685, 0.1665, 0.0511], ["Si", 0.3333, 0.4994, 0.0524], ["Si", 0.5003, 0.8329, 0.0523], ["Si", 0.5003, 0.3352, 0.0518], ["Si", 0.6674, 0.667, 0.0522], ["Si", 0.8346, 0.0011, 0.0516], ["Si", 0.6662, 0.166, 0.0516], ["Si", 0.8337, 0.5009, 0.0528], ["Si", 0.0007, 0.834, 0.0518], ["Si", 0.0011, 0.3332, 0.0519], ["C", 0.1667, 0.5, 0.065], ["C", 0.3333, 0.8333, 0.065], ["C", 0.1667, 1.0, 0.065], ["C", 0.3333, 0.3333, 0.065], ["C", 0.5, 0.6667, 0.065], ["C", 0.5, 0.1667, 0.065], ["C", 0.6667, 0.5, 0.065], ["C", 0.8333, 0.8333, 0.065], ["C", 0.6667, 1.0, 0.065], ["C", 0.8333, 0.3333, 0.065], ["C", 0.0, 0.6667, 0.065], ["C", 0.0, 0.1667, 0.065], ["Si", 0.1667, 0.5, 0.1041], ["Si", 0.3333, 0.8333, 0.1041], ["Si", 0.1667, 1.0, 0.1041], ["Si", 0.3333, 0.3333, 0.1041], ["Si", 0.5, 0.6667, 0.1041], ["Si", 0.5, 0.1667, 0.1041], ["Si", 0.6667, 0.5, 0.1041], ["Si", 0.8333, 0.8333, 0.1041], ["Si", 0.6667, 1.0, 0.1041], ["Si", 0.8333, 0.3333, 0.1041], ["Si", 0.0, 0.6667, 0.1041], ["Si", 0.0, 0.1667, 0.1041], ["C", 0.1667, 0.6667, 0.1172], ["C", 0.3333, 0.0, 0.1172], ["C", 0.1667, 0.1667, 0.1172], ["C", 0.3333, 0.5, 0.1172], ["C", 0.5, 0.8333, 0.1172], ["C", 0.5, 0.3333, 0.1172], ["C", 0.6667, 0.6667, 0.1172], ["C", 0.8333, 0.0, 0.1172], ["C", 0.6667, 0.1667, 0.1172], ["C", 0.8333, 0.5, 0.1172], ["C", 0.0, 0.8333, 0.1172], ["C", 0.0, 0.3333, 0.1172], ["Si", 0.1667, 0.6667, 0.1562], ["Si", 0.3333, 0.0, 0.1562], ["Si", 0.1667, 0.1667, 0.1562], ["Si", 0.3333, 0.5, 0.1562], ["Si", 0.5, 0.8333, 0.1562], ["Si", 0.5, 0.3333, 0.1562], ["Si", 0.6667, 0.6667, 0.1562], ["Si", 0.8333, 0.0, 0.1562], ["Si", 0.6667, 0.1667, 0.1562], ["Si", 0.8333, 0.5, 0.1562], ["Si", 0.0, 0.8333, 0.1562], ["Si", 0.0, 0.3333, 0.1562], ["C", 1.0, 0.5, 0.1691], ["C", 0.1667, 0.8333, 0.1691], ["C", 0.0, 0.0, 0.1691], ["C", 0.1667, 0.3333, 0.1691], ["C", 0.3333, 0.6667, 0.1691], ["C", 0.3333, 0.1667, 0.1691], ["C", 0.5, 0.5, 0.1691], ["C", 0.6667, 0.8333, 0.1691], ["C", 0.5, 1.0, 0.1691], ["C", 0.6667, 0.3333, 0.1691], ["C", 0.8333, 0.6667, 0.1691], ["C", 0.8333, 0.1667, 0.1691], ["Si", 1.0, 0.5, 0.2083], ["Si", 0.1667, 0.8333, 0.2083], ["Si", 0.0, 0.0, 0.2083], ["Si", 0.1667, 0.3333, 0.2083], ["Si", 0.3333, 0.6667, 0.2083], ["Si", 0.3333, 0.1667, 0.2083], ["Si", 0.5, 0.5, 0.2083], ["Si", 0.6667, 0.8333, 0.2083], ["Si", 0.5, 1.0, 0.2083], ["Si", 0.6667, 0.3333, 0.2083], ["Si", 0.8333, 0.6667, 0.2083], ["Si", 0.8333, 0.1667, 0.2083], ["C", 0.1667, 0.6667, 0.2213], ["C", 0.3333, 0.0, 0.2213], ["C", 0.1667, 0.1667, 0.2213], ["C", 0.3333, 0.5, 0.2213], ["C", 0.5, 0.8333, 0.2213], ["C", 0.5, 0.3333, 0.2213], ["C", 0.6667, 0.6667, 0.2213], ["C", 0.8333, 0.0, 0.2213], ["C", 0.6667, 0.1667, 0.2213], ["C", 0.8333, 0.5, 0.2213], ["C", 0.0, 0.8333, 0.2213], ["C", 0.0, 0.3333, 0.2213], ["H", 0.1667, 0.6667, 0.2434], ["H", 0.3333, 0.0, 0.2434], ["H", 0.1667, 0.1667, 0.2434], ["H", 0.3333, 0.5, 0.2434], ["H", 0.5, 0.8333, 0.2434], ["H", 0.5, 0.3333, 0.2434], ["H", 0.6667, 0.6667, 0.2434], ["H", 0.8333, 0.0, 0.2434], ["H", 0.6667, 0.1667, 0.2434], ["H", 0.8333, 0.5, 0.2434], ["H", 0.0, 0.8333, 0.2434], ["H", 0.0, 0.3333, 0.2434], ["Sm", 0.221, 0.638, 0.6688], ["O", 0.7796, 0.7305, 0.7173], ["Si", 0.2382, 0.4711, 0.6195], ["O", 0.2982, 0.6493, 0.9696], ["O", 0.2464, 0.7761, 0.9227], ["O", 0.6354, 0.3173, 0.6016], ["O", 0.6424, 0.3025, 0.758], ["O", 0.1562, 0.5146, 0.745], ["O", 0.9127, 0.1625, 0.661], ["Si", 0.4447, 0.9834, 0.8676], ["O", 0.0071, 0.8688, 0.6842], ["O", 0.9819, 0.2822, 0.7149], ["O", 0.6665, 0.5974, 0.8262], ["Si", 0.3479, 0.7933, 0.9506], ["O", 0.7474, 0.8095, 0.666], ["O", 0.5512, 0.3297, 0.9141], ["Si", 0.8057, 0.3233, 0.9515], ["Sm", 0.7556, 0.548, 0.7372], ["Si", 0.9551, 0.442, 0.8033], ["O", 0.4007, 0.1928, 0.9643], ["O", 0.2237, 0.306, 0.7322], ["Si", 0.142, 0.4952, 0.8518], ["O", 0.246, 0.8032, 0.7538], ["O", 0.4039, 0.3005, 0.7676], ["O", 0.006, 0.9985, 0.9644], ["O", 0.3143, 0.6219, 0.5993], ["Sm", 0.6946, 0.0158, 0.9152], ["O", 0.5045, 0.55, 0.9659], ["O", 0.8644, 0.4169, 0.9218], ["Si", 0.7894, 0.7594, 0.9003], ["O", 0.6487, 0.178, 0.9365], ["O", 0.5265, 0.1567, 0.8697], ["O", 0.0366, 0.496, 0.8769], ["O", 0.4366, 0.9328, 0.8362], ["Si", 0.3558, 0.2747, 0.735], ["O", 0.9668, 0.6086, 0.7444], ["O", 0.4726, 0.9683, 0.6], ["Si", 0.8128, 0.1869, 0.6382], ["O", 0.799, 0.3152, 0.6525], ["O", 0.8718, 0.9293, 0.9147], ["Si", 0.1308, 0.8784, 0.6646], ["O", 0.1718, 0.3315, 0.5986], ["O", 0.077, 0.7469, 0.6415], ["O", 0.2733, 0.9195, 0.8771], ["Si", 0.4004, 0.9163, 0.7689], ["Sm", 0.989, 0.659, 0.9376], ["O", 0.6783, 0.8327, 0.9665], ["O", 0.5624, 0.3199, 0.8105], ["O", 0.4642, 0.948, 0.9664], ["O", 0.0881, 0.402, 0.9224], ["O", 0.6515, 0.0465, 0.6407], ["Si", 0.5448, 0.909, 0.6223], ["Si", 0.1151, 0.6322, 0.7575], ["Si", 0.5346, 0.3019, 0.8805], ["Si", 0.567, 0.6949, 0.9465], ["O", 0.7172, 0.1297, 0.7029], ["Si", 0.5064, 0.2042, 0.9378], ["O", 0.3832, 0.2966, 0.8731], ["O", 0.8824, 0.3079, 0.7825], ["O", 0.8483, 0.6743, 0.9667], ["Si", 0.6154, 0.6795, 0.8483], ["O", 0.5017, 0.4034, 0.7173], ["O", 0.5339, 0.5119, 0.5997], ["Si", 0.8526, 0.4629, 0.6699], ["O", 0.8229, 0.551, 0.6452], ["O", 0.1211, 0.4798, 0.6379], ["O", 0.3398, 0.1258, 0.7242], ["Si", 0.9415, 0.6354, 0.6214], ["O", 0.9889, 0.5453, 0.6008], ["O", 0.1923, 0.0229, 0.644], ["O", 0.3133, 0.1545, 0.5987], ["O", 0.2654, 0.8776, 0.68], ["Si", 0.1686, 0.0085, 0.6112], ["Si", 0.5068, 0.2418, 0.7805], ["Si", 0.1895, 0.3399, 0.932], ["O", 0.2525, 0.504, 0.6964], ["O", 0.451, 0.7806, 0.6437], ["Si", 0.4135, 0.7818, 0.8243], ["O", 0.8395, 0.4841, 0.8172], ["Sm", 0.7584, 0.1866, 0.7487], ["O", 0.8594, 0.2037, 0.8942], ["O", 0.2106, 0.4031, 0.8652], ["O", 0.1079, 0.919, 0.9213], ["Si", 0.1577, 0.4069, 0.7213], ["O", 0.6863, 0.358, 0.9676], ["O", 0.6461, 0.6804, 0.9197], ["O", 0.8503, 0.1934, 0.6049], ["O", 0.0332, 0.4015, 0.8276], ["O", 0.9618, 0.4735, 0.9678], ["O", 0.1224, 0.1728, 0.9221], ["O", 0.4198, 0.065, 0.7837], ["O", 0.8428, 0.198, 0.9649], ["Sm", 0.5819, 0.6642, 0.6391], ["O", 0.3905, 0.0589, 0.9217], ["Si", 0.9594, 0.3709, 0.9006], ["O", 0.1721, 0.871, 0.5975], ["Si", 0.6852, 0.454, 0.8288], ["O", 0.0035, 0.5459, 0.6844], ["O", 0.8826, 0.0071, 0.7056], ["Si", 0.5614, 0.3833, 0.6874], ["O", 0.5312, 0.9294, 0.8864], ["O", 0.5272, 0.9857, 0.7452], ["O", 0.3384, 0.4328, 0.9145], ["O", 0.569, 0.4873, 0.6635], ["O", 0.4754, 0.7686, 0.9339], ["Si", 0.3543, 0.4273, 0.8808], ["Si", 0.8728, 0.1443, 0.694], ["O", 0.7466, 0.7853, 0.8692], ["Sm", 0.457, 0.0447, 0.7025], ["O", 0.3574, 0.4611, 0.638], ["Si", 0.8473, 0.8485, 0.6929], ["O", 0.1956, 0.343, 0.9654], ["O", 0.2706, 0.6492, 0.8396], ["O", 0.6378, 0.8464, 0.603], ["O", 0.4875, 0.2244, 0.6735], ["O", 0.6671, 0.424, 0.8621], ["O", 0.083, 0.5935, 0.7902], ["O", 0.5537, 0.7641, 0.8304], ["O", 0.8833, 0.685, 0.9022], ["O", 0.7321, 0.4314, 0.6955], ["Si", 0.2528, 0.9225, 0.9097], ["O", 0.4891, 0.5734, 0.8693], ["Si", 0.028, 0.0078, 0.9313], ["Sm", 0.4771, 0.3232, 0.6291], ["O", 0.4143, 0.8085, 0.7913], ["O", 0.181, 0.8118, 0.9677], ["O", 0.0254, 0.0083, 0.5999], ["O", 0.8573, 0.6935, 0.601]]}, "structure_after_r2scan": {"lattice_angstrom": [[9.228, 5.328, 0.0], [-9.228, 5.328, 0.0], [0.0, 0.0, 48.36]], "sites_fractional": [["Si", 0.9942, 0.51, 0.5671], ["Si", 0.1671, 0.8376, 0.5644], ["Si", 0.9999, 0.0002, 0.5663], ["Si", 0.1679, 0.3332, 0.5656], ["Si", 0.3232, 0.6558, 0.5662], ["Si", 0.3314, 0.1667, 0.5642], ["Si", 0.5009, 0.4969, 0.568], ["Si", 0.659, 0.835, 0.568], ["Si", 0.496, 0.997, 0.5661], ["Si", 0.6659, 0.3316, 0.5662], ["Si", 0.8321, 0.6705, 0.5663], ["Si", 0.8366, 0.1744, 0.5703], ["C", 0.1644, 0.669, 0.5533], ["C", 0.3346, 0.0023, 0.5523], ["C", 0.1639, 0.1659, 0.5526], ["C", 0.3351, 0.4976, 0.553], ["C", 0.4928, 0.8286, 0.5539], ["C", 0.4988, 0.332, 0.5534], ["C", 0.6645, 0.6702, 0.5552], ["C", 0.8317, 0.0028, 0.5565], ["C", 0.6673, 0.164, 0.5545], ["C", 0.8279, 0.5018, 0.5529], ["C", 0.998, 0.8343, 0.5527], ["C", 0.9998, 0.3397, 0.5556], ["Si", 0.1661, 0.6668, 0.5144], ["Si", 0.3341, 0.0005, 0.5139], ["Si", 0.1662, 0.1665, 0.5141], ["Si", 0.3343, 0.4996, 0.5145], ["Si", 0.4985, 0.8319, 0.5148], ["Si", 0.4997, 0.3332, 0.5145], ["Si", 0.6659, 0.6673, 0.5153], ["Si", 0.8328, 0.0007, 0.5157], ["Si", 0.6674, 0.166, 0.5152], ["Si", 0.8324, 0.5003, 0.5145], ["Si", 0.9993, 0.8332, 0.5142], ["Si", 0.9992, 0.3346, 0.5155], ["C", 0.1667, 0.5, 0.5017], ["C", 0.3333, 0.8333, 0.5017], ["C", 0.1667, 1.0, 0.5017], ["C", 0.3333, 0.3333, 0.5017], ["C", 0.5, 0.6667, 0.5017], ["C", 0.5, 0.1667, 0.5017], ["C", 0.6667, 0.5, 0.5017], ["C", 0.8333, 0.8333, 0.5017], ["C", 0.6667, 1.0, 0.5017], ["C", 0.8333, 0.3333, 0.5017], ["C", 0.0, 0.6667, 0.5017], ["C", 0.0, 0.1667, 0.5017], ["Si", 0.1667, 0.5, 0.4625], ["Si", 0.3333, 0.8333, 0.4625], ["Si", 0.1667, 1.0, 0.4625], ["Si", 0.3333, 0.3333, 0.4625], ["Si", 0.5, 0.6667, 0.4625], ["Si", 0.5, 0.1667, 0.4625], ["Si", 0.6667, 0.5, 0.4625], ["Si", 0.8333, 0.8333, 0.4625], ["Si", 0.6667, 1.0, 0.4625], ["Si", 0.8333, 0.3333, 0.4625], ["Si", 0.0, 0.6667, 0.4625], ["Si", 0.0, 0.1667, 0.4625], ["C", 0.1667, 0.6667, 0.4495], ["C", 0.3333, 0.0, 0.4495], ["C", 0.1667, 0.1667, 0.4495], ["C", 0.3333, 0.5, 0.4495], ["C", 0.5, 0.8333, 0.4495], ["C", 0.5, 0.3333, 0.4495], ["C", 0.6667, 0.6667, 0.4495], ["C", 0.8333, 0.0, 0.4495], ["C", 0.6667, 0.1667, 0.4495], ["C", 0.8333, 0.5, 0.4495], ["C", 0.0, 0.8333, 0.4495], ["C", 0.0, 0.3333, 0.4495], ["Si", 0.1667, 0.6667, 0.4105], ["Si", 0.3333, 0.0, 0.4105], ["Si", 0.1667, 0.1667, 0.4105], ["Si", 0.3333, 0.5, 0.4105], ["Si", 0.5, 0.8333, 0.4105], ["Si", 0.5, 0.3333, 0.4105], ["Si", 0.6667, 0.6667, 0.4105], ["Si", 0.8333, 0.0, 0.4105], ["Si", 0.6667, 0.1667, 0.4105], ["Si", 0.8333, 0.5, 0.4105], ["Si", 0.0, 0.8333, 0.4105], ["Si", 0.0, 0.3333, 0.4105], ["C", 1.0, 0.5, 0.3976], ["C", 0.1667, 0.8333, 0.3976], ["C", 0.0, 0.0, 0.3976], ["C", 0.1667, 0.3333, 0.3976], ["C", 0.3333, 0.6667, 0.3976], ["C", 0.3333, 0.1667, 0.3976], ["C", 0.5, 0.5, 0.3976], ["C", 0.6667, 0.8333, 0.3976], ["C", 0.5, 1.0, 0.3976], ["C", 0.6667, 0.3333, 0.3976], ["C", 0.8333, 0.6667, 0.3976], ["C", 0.8333, 0.1667, 0.3976], ["Si", 1.0, 0.5, 0.3584], ["Si", 0.1667, 0.8333, 0.3584], ["Si", 0.0, 0.0, 0.3584], ["Si", 0.1667, 0.3333, 0.3584], ["Si", 0.3333, 0.6667, 0.3584], ["Si", 0.3333, 0.1667, 0.3584], ["Si", 0.5, 0.5, 0.3584], ["Si", 0.6667, 0.8333, 0.3584], ["Si", 0.5, 1.0, 0.3584], ["Si", 0.6667, 0.3333, 0.3584], ["Si", 0.8333, 0.6667, 0.3584], ["Si", 0.8333, 0.1667, 0.3584], ["C", 0.1667, 0.6667, 0.3454], ["C", 0.3333, 0.0, 0.3454], ["C", 0.1667, 0.1667, 0.3454], ["C", 0.3333, 0.5, 0.3454], ["C", 0.5, 0.8333, 0.3454], ["C", 0.5, 0.3333, 0.3454], ["C", 0.6667, 0.6667, 0.3454], ["C", 0.8333, 0.0, 0.3454], ["C", 0.6667, 0.1667, 0.3454], ["C", 0.8333, 0.5, 0.3454], ["C", 0.0, 0.8333, 0.3454], ["C", 0.0, 0.3333, 0.3454], ["H", 0.1667, 0.6667, 0.3232], ["H", 0.3333, 0.0, 0.3232], ["H", 0.1667, 0.1667, 0.3232], ["H", 0.3333, 0.5, 0.3232], ["H", 0.5, 0.8333, 0.3232], ["H", 0.5, 0.3333, 0.3232], ["H", 0.6667, 0.6667, 0.3232], ["H", 0.8333, 0.0, 0.3232], ["H", 0.6667, 0.1667, 0.3232], ["H", 0.8333, 0.5, 0.3232], ["H", 0.0, 0.8333, 0.3232], ["H", 0.0, 0.3333, 0.3232], ["Si", 0.9944, 0.4936, 0.0015], ["Si", 0.1694, 0.8292, 0.0006], ["Si", 0.0047, 0.9982, 0.9985], ["Si", 0.1728, 0.3328, 0.9993], ["Si", 0.3246, 0.6582, 0.003], ["Si", 0.3476, 0.1704, 0.998], ["Si", 0.5033, 0.5101, 0.9996], ["Si", 0.6703, 0.8325, 0.0004], ["Si", 0.4947, 0.9884, 0.9998], ["Si", 0.6689, 0.339, 0.0017], ["Si", 0.8374, 0.6673, 0.9996], ["Si", 0.8363, 0.1686, 0.9994], ["C", 0.1608, 0.6614, 0.0149], ["C", 0.3358, 0.0001, 0.0127], ["C", 0.1733, 0.1652, 0.0108], ["C", 0.3336, 0.4971, 0.0138], ["C", 0.4999, 0.8275, 0.0135], ["C", 0.5027, 0.3401, 0.0124], ["C", 0.6712, 0.6686, 0.0133], ["C", 0.8375, 0.0019, 0.0114], ["C", 0.6645, 0.1635, 0.0116], ["C", 0.8338, 0.5006, 0.0146], ["C", 0.0039, 0.8345, 0.0126], ["C", 0.004, 0.3308, 0.0128], ["Si", 0.1646, 0.6653, 0.0529], ["Si", 0.3335, 0.0004, 0.0518], ["Si", 0.1682, 0.1659, 0.0511], ["Si", 0.3333, 0.4991, 0.0524], ["Si", 0.5001, 0.8323, 0.0523], ["Si", 0.5002, 0.335, 0.0518], ["Si", 0.6674, 0.6666, 0.052], ["Si", 0.8343, 0.0005, 0.0515], ["Si", 0.6658, 0.1655, 0.0516], ["Si", 0.8335, 0.5007, 0.0527], ["Si", 0.0008, 0.8336, 0.0517], ["Si", 0.0011, 0.3329, 0.052], ["C", 0.1667, 0.5, 0.065], ["C", 0.3333, 0.8333, 0.065], ["C", 0.1667, 1.0, 0.065], ["C", 0.3333, 0.3333, 0.065], ["C", 0.5, 0.6667, 0.065], ["C", 0.5, 0.1667, 0.065], ["C", 0.6667, 0.5, 0.065], ["C", 0.8333, 0.8333, 0.065], ["C", 0.6667, 1.0, 0.065], ["C", 0.8333, 0.3333, 0.065], ["C", 0.0, 0.6667, 0.065], ["C", 0.0, 0.1667, 0.065], ["Si", 0.1667, 0.5, 0.1041], ["Si", 0.3333, 0.8333, 0.1041], ["Si", 0.1667, 1.0, 0.1041], ["Si", 0.3333, 0.3333, 0.1041], ["Si", 0.5, 0.6667, 0.1041], ["Si", 0.5, 0.1667, 0.1041], ["Si", 0.6667, 0.5, 0.1041], ["Si", 0.8333, 0.8333, 0.1041], ["Si", 0.6667, 1.0, 0.1041], ["Si", 0.8333, 0.3333, 0.1041], ["Si", 0.0, 0.6667, 0.1041], ["Si", 0.0, 0.1667, 0.1041], ["C", 0.1667, 0.6667, 0.1172], ["C", 0.3333, 0.0, 0.1172], ["C", 0.1667, 0.1667, 0.1172], ["C", 0.3333, 0.5, 0.1172], ["C", 0.5, 0.8333, 0.1172], ["C", 0.5, 0.3333, 0.1172], ["C", 0.6667, 0.6667, 0.1172], ["C", 0.8333, 0.0, 0.1172], ["C", 0.6667, 0.1667, 0.1172], ["C", 0.8333, 0.5, 0.1172], ["C", 0.0, 0.8333, 0.1172], ["C", 0.0, 0.3333, 0.1172], ["Si", 0.1667, 0.6667, 0.1562], ["Si", 0.3333, 0.0, 0.1562], ["Si", 0.1667, 0.1667, 0.1562], ["Si", 0.3333, 0.5, 0.1562], ["Si", 0.5, 0.8333, 0.1562], ["Si", 0.5, 0.3333, 0.1562], ["Si", 0.6667, 0.6667, 0.1562], ["Si", 0.8333, 0.0, 0.1562], ["Si", 0.6667, 0.1667, 0.1562], ["Si", 0.8333, 0.5, 0.1562], ["Si", 0.0, 0.8333, 0.1562], ["Si", 0.0, 0.3333, 0.1562], ["C", 1.0, 0.5, 0.1691], ["C", 0.1667, 0.8333, 0.1691], ["C", 0.0, 0.0, 0.1691], ["C", 0.1667, 0.3333, 0.1691], ["C", 0.3333, 0.6667, 0.1691], ["C", 0.3333, 0.1667, 0.1691], ["C", 0.5, 0.5, 0.1691], ["C", 0.6667, 0.8333, 0.1691], ["C", 0.5, 1.0, 0.1691], ["C", 0.6667, 0.3333, 0.1691], ["C", 0.8333, 0.6667, 0.1691], ["C", 0.8333, 0.1667, 0.1691], ["Si", 1.0, 0.5, 0.2083], ["Si", 0.1667, 0.8333, 0.2083], ["Si", 0.0, 0.0, 0.2083], ["Si", 0.1667, 0.3333, 0.2083], ["Si", 0.3333, 0.6667, 0.2083], ["Si", 0.3333, 0.1667, 0.2083], ["Si", 0.5, 0.5, 0.2083], ["Si", 0.6667, 0.8333, 0.2083], ["Si", 0.5, 1.0, 0.2083], ["Si", 0.6667, 0.3333, 0.2083], ["Si", 0.8333, 0.6667, 0.2083], ["Si", 0.8333, 0.1667, 0.2083], ["C", 0.1667, 0.6667, 0.2213], ["C", 0.3333, 0.0, 0.2213], ["C", 0.1667, 0.1667, 0.2213], ["C", 0.3333, 0.5, 0.2213], ["C", 0.5, 0.8333, 0.2213], ["C", 0.5, 0.3333, 0.2213], ["C", 0.6667, 0.6667, 0.2213], ["C", 0.8333, 0.0, 0.2213], ["C", 0.6667, 0.1667, 0.2213], ["C", 0.8333, 0.5, 0.2213], ["C", 0.0, 0.8333, 0.2213], ["C", 0.0, 0.3333, 0.2213], ["H", 0.1667, 0.6667, 0.2434], ["H", 0.3333, 0.0, 0.2434], ["H", 0.1667, 0.1667, 0.2434], ["H", 0.3333, 0.5, 0.2434], ["H", 0.5, 0.8333, 0.2434], ["H", 0.5, 0.3333, 0.2434], ["H", 0.6667, 0.6667, 0.2434], ["H", 0.8333, 0.0, 0.2434], ["H", 0.6667, 0.1667, 0.2434], ["H", 0.8333, 0.5, 0.2434], ["H", 0.0, 0.8333, 0.2434], ["H", 0.0, 0.3333, 0.2434], ["Sm", 0.2114, 0.6094, 0.6678], ["O", 0.781, 0.7295, 0.72], ["Si", 0.2143, 0.465, 0.6191], ["O", 0.2935, 0.6436, 0.9699], ["O", 0.2482, 0.7745, 0.9225], ["O", 0.6692, 0.3254, 0.5991], ["O", 0.6296, 0.2755, 0.7592], ["O", 0.1522, 0.4951, 0.7487], ["O", 0.9156, 0.1744, 0.6624], ["Si", 0.4426, 0.975, 0.8679], ["O", 0.0024, 0.8619, 0.685], ["O", 0.9718, 0.2685, 0.7176], ["O", 0.6572, 0.5818, 0.8265], ["Si", 0.3421, 0.7892, 0.9513], ["O", 0.738, 0.7903, 0.6682], ["O", 0.5502, 0.3261, 0.9147], ["Si", 0.8008, 0.315, 0.9519], ["Sm", 0.7452, 0.5347, 0.739], ["Si", 0.9501, 0.4329, 0.8051], ["O", 0.3966, 0.1888, 0.9647], ["O", 0.2076, 0.2811, 0.7353], ["Si", 0.1391, 0.4867, 0.8535], ["O", 0.2374, 0.7846, 0.7543], ["O", 0.3937, 0.2788, 0.7694], ["O", 0.0055, 0.9945, 0.9644], ["O", 0.2905, 0.6149, 0.5988], ["Sm", 0.6881, 0.0008, 0.9172], ["O", 0.5033, 0.5447, 0.9661], ["O", 0.8578, 0.4031, 0.9218], ["Si", 0.7862, 0.7538, 0.8998], ["O", 0.6432, 0.1716, 0.9372], ["O", 0.5275, 0.1484, 0.8708], ["O", 0.0338, 0.4883, 0.8784], ["O", 0.4377, 0.9252, 0.8366], ["Si", 0.3398, 0.2494, 0.7372], ["O", 0.9609, 0.5847, 0.744], ["O", 0.4829, 0.9799, 0.6001], ["Si", 0.8191, 0.192, 0.6379], ["O", 0.77, 0.301, 0.6514], ["O", 0.8732, 0.9224, 0.9145], ["Si", 0.1197, 0.8628, 0.6648], ["O", 0.1806, 0.329, 0.599], ["O", 0.0538, 0.7341, 0.6413], ["O", 0.2717, 0.9164, 0.877], ["Si", 0.3893, 0.8945, 0.7703], ["Sm", 0.9875, 0.6494, 0.9364], ["O", 0.6747, 0.8285, 0.9663], ["O", 0.5562, 0.3024, 0.8116], ["O", 0.4651, 0.9442, 0.9664], ["O", 0.084, 0.3935, 0.9233], ["O", 0.6641, 0.0427, 0.6403], ["Si", 0.5491, 0.9107, 0.622], ["Si", 0.1073, 0.6136, 0.7587], ["Si", 0.5304, 0.2917, 0.8814], ["Si", 0.5622, 0.6885, 0.9467], ["O", 0.7096, 0.1192, 0.7035], ["Si", 0.5035, 0.2009, 0.9385], ["O", 0.377, 0.283, 0.8741], ["O", 0.8787, 0.2978, 0.7848], ["O", 0.8475, 0.6709, 0.9666], ["Si", 0.61, 0.6669, 0.8487], ["O", 0.4813, 0.3784, 0.7187], ["O", 0.5118, 0.4848, 0.6014], ["Si", 0.8319, 0.4506, 0.6693], ["O", 0.7986, 0.536, 0.644], ["O", 0.0747, 0.4451, 0.6349], ["O", 0.3226, 0.1004, 0.7265], ["Si", 0.9236, 0.6248, 0.6208], ["O", 0.9819, 0.5481, 0.5995], ["O", 0.1897, 0.0101, 0.6446], ["O", 0.3155, 0.1484, 0.5992], ["O", 0.2484, 0.8508, 0.6797], ["Si", 0.1688, 0.0025, 0.6117], ["Si", 0.4974, 0.2204, 0.7818], ["Si", 0.1876, 0.3334, 0.9326], ["O", 0.2395, 0.4821, 0.6993], ["O", 0.4493, 0.7879, 0.6433], ["Si", 0.408, 0.7696, 0.8258], ["O", 0.8332, 0.4736, 0.8186], ["Sm", 0.7538, 0.1597, 0.7512], ["O", 0.8581, 0.1924, 0.8945], ["O", 0.2066, 0.3926, 0.8663], ["O", 0.106, 0.9127, 0.921], ["Si", 0.1475, 0.387, 0.7244], ["O", 0.6826, 0.3531, 0.9676], ["O", 0.6437, 0.6808, 0.9196], ["O", 0.8533, 0.1918, 0.6045], ["O", 0.0308, 0.3949, 0.8293], ["O", 0.9562, 0.4642, 0.9681], ["O", 0.1218, 0.1672, 0.9222], ["O", 0.4086, 0.0433, 0.785], ["O", 0.8385, 0.1902, 0.9651], ["Sm", 0.5698, 0.6497, 0.6392], ["O", 0.3871, 0.0572, 0.922], ["Si", 0.9552, 0.3588, 0.9012], ["O", 0.1727, 0.866, 0.5978], ["Si", 0.6774, 0.4394, 0.8296], ["O", 0.9838, 0.5244, 0.683], ["O", 0.8772, 0.0007, 0.7052], ["Si", 0.5371, 0.359, 0.6885], ["O", 0.5219, 0.9143, 0.8869], ["O", 0.519, 0.9586, 0.7475], ["O", 0.3367, 0.4261, 0.9152], ["O", 0.5268, 0.4482, 0.6633], ["O", 0.4668, 0.7579, 0.9345], ["Si", 0.3506, 0.4159, 0.8816], ["Si", 0.8666, 0.139, 0.6948], ["O", 0.7417, 0.7779, 0.8689], ["Sm", 0.4424, 0.0131, 0.7044], ["O", 0.33, 0.4993, 0.6429], ["Si", 0.8432, 0.8401, 0.6943], ["O", 0.1948, 0.3375, 0.9658], ["O", 0.2674, 0.6418, 0.8421], ["O", 0.6335, 0.8406, 0.6024], ["O", 0.48, 0.1992, 0.6761], ["O", 0.6613, 0.4137, 0.8629], ["O", 0.0739, 0.5849, 0.7915], ["O", 0.5478, 0.7505, 0.8307], ["O", 0.8755, 0.6745, 0.9009], ["O", 0.7139, 0.4261, 0.6947], ["Si", 0.2528, 0.9196, 0.9096], ["O", 0.4862, 0.5605, 0.87], ["Si", 0.0275, 0.002, 0.9313], ["Sm", 0.5103, 0.2923, 0.6292], ["O", 0.3992, 0.7858, 0.7928], ["O", 0.1866, 0.8111, 0.9676], ["O", 0.0271, 0.0045, 0.6002], ["O", 0.843, 0.6862, 0.6006]]}, "definitions": "The barrier for holes is the channel's valence edge less the insulator's, and that for electrons is the insulator's conduction edge less the channel's. By our own rule, the glass's valence edge passes over one filled level for every 20 anions, which in oxides usually puts it 0.2 to 0.7 eV under the highest, and with nitrogen can put it further. Its conduction edge passes over up to as many empty levels that are spread over fewer than ten atoms.", "run_times": ["r²SCAN and HSE06 on the channel's crystal in our DFT code (8 atoms): 8 s on 16 vCPUs (Intel Xeon).", "melt, quench and vibrations of the glass with PET-MAD, 6 runs (116 atoms): 2,537 to 2,732 s each on 4 vCPUs (AMD EPYC).", "r²SCAN relaxation of the glass in our DFT code, 6 runs (116 atoms): 136 to 487 s each on 16 vCPUs (AMD EPYC, Intel Xeon).", "levels of the glass in our DFT code, once with HSE06 and twice with dielectric-dependent PBE0, 6 runs (116 atoms): 236 to 790 s each on 16 vCPUs (AMD EPYC, Intel Xeon).", "melt and quench of the insulator on the channel with PET-MAD, 10 runs (296 atoms): 778 to 2,028 s each on 16 vCPUs (AMD EPYC, Intel Xeon).", "r²SCAN relaxation of the stack in our DFT code, 10 runs (392 atoms): 199 to 335 s each on 16 vCPUs (AMD EPYC, Intel Xeon)."]}